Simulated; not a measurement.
{"material": "amorphous SiO₂/largely crystalline HfO₂ with an oxide layer of Sn", "family": "dipole layers between amorphous silica and largely crystalline hafnia", "design": {"dopant": "Sn", "codopant": null, "share": 50}, "added_cations_1e14_per_cm2": {"Sn": 7.26}, "method": "Learned potentials made this structure. NEP89 quenched the two films, and PET-MAD relaxed them, and then, with every mass set to 25 u, melted the middle of the stack at 5000 K, held it at 3200 K for 4.5 ps, cooled it to 1400 K in 9 ps and then to 100 K, and relaxed it. r²SCAN at 500 eV (PAW, Γ point, dipole correction) then relaxed it for up to 12 steps, towards 0.12 eV/Å. Atoms tagged 0 stayed where the potentials put them, and those tagged 2 moved as one body. The undoped stacks' and crystalline oxides' values were calculated beforehand in the DFT code, with the same PAW files. A threshold shift is the vacuum step of a blank, which is the same stack with a layer of HfO₂, less this stack's.", "check_against_measurements": "This method missed its check: for six elements, differences between mean shifts were 0.32 V off, where 0.25 was allowed and predicting no change gives 0.44. That supports a large change's direction, and not its size. The other quantities are unchecked. No measured shift was compared for Sn.", "limits": "There is no silicon channel, gate metal or fixed charge, and the layer was put at the interface by hand. The potentials have no explicit long-range electrostatics. PET-MAD's energies favour large dipoles more than r²SCAN's do, so it probably exaggerates differences between layers. The slab's free faces can set its gap. The melt's height is fixed by an assumed volume for each oxide, which the added thickness mostly repeats.", "note": "This is one small glass. Its step scatters from glass to glass by 0.6 to 1.2 V, depending on the layer, so only the mean of many is a prediction. A state's shares are as the DFT code divides it among the atoms, and another division would give other shares.", "zero_of_the_shifts": "The blank only adds HfO₂ to HfO₂, which should shift nothing, yet its vacuum step lies 0.26 ± 0.05 V from that of the stack with no layer, for an unknown cause. So the zero of these shifts is unsure by about that much, and those from the blank were mostly more negative than the measured ones. This layer's mean shift is negative from the blank and positive from the stack with no layer, so the calculation doesn't show which way it moves a threshold.", "threshold_shift_of_all_cells_V": {"mean": -0.005, "standard_error": 0.066, "cells": 121, "mean_from_the_stack_with_no_layer": 0.246}, "r2SCAN": {"vacuum_step_hafnia_less_silica_eV": -1.093, "slab_gap_eV": 2.467, "highest_filled_state_shares": {"Si": 0.0, "O": 0.95, "Hf": 0.05, "Sn": 0.0}, "lowest_empty_state_shares": {"Si": 0.02, "O": 0.59, "Hf": 0.04, "Sn": 0.36}, "threshold_shift_V": -0.434, "largest_force_left_eV_per_angstrom": 0.092, "dopants": {"Sn": {"effective_coordination_number": 4.67, "oxygen_bond_angstrom": 2.019, "share_of_its_oxygens_on_Si": 0.33, "share_of_its_oxygens_on_Hf": 0.57}}, "Si_O_Si_bridges": 42, "oxygens_on_one_Si": 12, "O_O_bonds": 0}, "structure_from_the_learned_potentials": {"cell_angstrom": [10.5, 10.5, 30.0], "elements": "Si Si O O Si O Si O Si Si O O O O O O Si O O Si O O Si O O O O O Si O O O O Si O O Si Si O O Si O Si Si O O Si Si O O O O O O Si O O O O O O O Si O O Si O Si Si O O Si O O O Hf Hf O Hf Hf O Hf Hf O O O O O O Hf O O O O O O O O O Hf Hf O O O Hf Hf O O O Hf O O O O Hf O Hf O O Hf Hf O Hf Hf Hf Hf O O O O O Hf O Hf O O O O O Hf O O O Hf O Sn Sn Sn O O Sn O O Sn Sn O O O O O O O O O O Sn O Sn", "tags": "101011110001111000100001101100000001100111100011101010011100011000010001112212221112122122111221222121121112122221211122121121211122221121211122111111111111111111111111", "positions_angstrom": [[10.266, 4.905, 11.262], [3.743, 7.962, 6.517], [7.031, 6.337, 13.291], [6.683, 7.696, 8.412], [8.61, 6.085, 13.554], [1.314, 7.905, 9.799], [3.712, 7.047, 14.531], [2.69, 5.606, 9.543], [7.82, 4.75, 7.57], [2.595, 2.684, 7.847], [5.491, 1.182, 6.684], [2.258, 2.48, 12.009], [4.361, 6.578, 13.044], [4.735, 8.21, 15.161], [6.307, 10.331, 10.867], [7.615, 5.301, 9.089], [2.109, 6.927, 8.827], [10.08, 1.79, 8.683], [6.087, 6.772, 10.864], [6.416, 6.373, 9.297], [4.412, 10.348, 8.646], [3.906, 3.559, 8.166], [4.159, 0.345, 7.109], [9.7, 8.542, 11.046], [5.888, 8.645, 12.821], [9.396, 4.462, 7.407], [3.977, 3.213, 16.363], [3.834, 0.904, 10.778], [6.806, 7.455, 6.801], [1.114, 6.364, 7.695], [6.284, 1.548, 9.18], [2.072, 2.208, 9.283], [2.573, 7.153, 5.665], [4.028, 4.717, 9.287], [5.128, 5.672, 8.634], [10.137, 3.388, 10.7], [10.202, 7.663, 9.81], [6.64, 1.864, 7.615], [7.368, 5.939, 6.545], [8.866, 2.688, 15.213], [7.481, 0.365, 11.898], [9.143, 5.063, 12.436], [9.67, 8.845, 12.621], [9.496, 8.738, 6.872], [3.752, 9.564, 6.217], [1.523, 3.654, 7.173], [2.29, 1.523, 10.739], [9.991, 1.795, 10.331], [4.342, 4.201, 10.796], [0.493, 5.216, 5.477], [3.39, 9.368, 20.264], [6.892, 3.44, 7.338], [6.646, 0.898, 13.216], [9.544, 8.254, 8.434], [1.056, 6.641, 6.103], [9.974, 6.081, 10.141], [0.449, 9.469, 13.37], [0.76, 0.855, 10.841], [3.296, 7.754, 8.082], [2.926, 1.389, 6.956], [8.011, 1.134, 7.217], [8.338, 9.737, 12.729], [4.273, 4.286, 15.209], [10.473, 7.84, 5.92], [5.292, 7.533, 6.185], [9.605, 1.288, 7.189], [10.063, 10.273, 6.807], [5.194, 0.537, 9.908], [0.107, 3.94, 6.469], [7.954, 8.522, 6.33], [10.096, 2.412, 6.081], [5.854, 7.082, 12.456], [3.931, 7.993, 18.139], [8.016, 4.298, 20.068], [1.959, 4.017, 22.706], [8.679, 0.516, 24.088], [4.832, 1.571, 17.015], [4.678, 7.522, 22.512], [3.432, 0.518, 24.097], [6.093, 2.268, 22.987], [9.785, 7.901, 16.418], [2.336, 9.362, 18.454], [1.889, 2.278, 18.977], [9.93, 4.02, 22.501], [3.371, 6.019, 20.219], [9.929, 0.519, 22.505], [4.728, 2.271, 24.464], [5.834, 9.339, 20.92], [4.678, 0.522, 22.509], [0.846, 5.768, 22.987], [1.965, 9.428, 16.547], [0.927, 0.344, 18.939], [0.678, 2.158, 20.801], [9.927, 7.519, 22.502], [1.958, 7.52, 22.707], [6.279, 7.558, 18.883], [9.976, 2.271, 24.461], [7.536, 9.269, 24.511], [7.536, 5.764, 24.516], [9.941, 0.401, 20.245], [6.093, 9.268, 22.989], [0.421, 5.733, 20.796], [8.994, 6.594, 18.835], [2.286, 2.268, 24.523], [10.112, 7.595, 20.269], [9.835, 3.798, 20.488], [1.216, 2.233, 17.023], [2.287, 9.269, 24.522], [0.441, 9.281, 20.985], [3.431, 7.518, 24.099], [7.208, 0.518, 22.696], [4.678, 4.026, 22.512], [1.958, 0.518, 22.709], [3.408, 2.222, 20.502], [0.845, 2.268, 22.991], [5.932, 2.309, 20.854], [7.081, 5.658, 18.936], [5.782, 4.006, 18.868], [9.977, 9.264, 24.462], [8.682, 7.514, 24.088], [7.139, 2.413, 19.138], [7.535, 2.266, 24.51], [4.615, 0.543, 20.356], [4.732, 7.712, 20.275], [0.844, 9.267, 22.99], [7.43, 3.918, 15.819], [7.208, 4.018, 22.697], [9.84, 10.317, 15.839], [9.032, 9.209, 19.281], [5.864, 5.839, 20.782], [7.205, 7.516, 22.704], [3.431, 4.018, 24.098], [9.977, 5.765, 24.459], [8.681, 4.015, 24.086], [3.049, 3.992, 18.808], [0.533, 3.938, 18.95], [4.728, 5.769, 24.473], [8.69, 1.979, 20.389], [2.285, 5.769, 24.518], [4.431, 4.083, 20.352], [6.615, 5.924, 16.89], [8.788, 0.997, 18.011], [4.73, 9.271, 24.468], [6.091, 5.766, 22.995], [1.136, 5.768, 17.047], [5.513, 7.593, 16.954], [9.969, 1.726, 16.471], [0.787, 8.762, 15.188], [3.185, 4.166, 14.035], [8.603, 1.239, 11.047], [9.7, 5.944, 16.964], [6.674, 2.472, 17.007], [3.406, 0.787, 18.333], [1.841, 5.623, 18.924], [6.036, 9.847, 14.373], [4.895, 0.424, 15.495], [6.955, 9.065, 16.276], [1.212, 5.238, 11.911], [5.8, 4.092, 14.718], [4.055, 5.889, 15.665], [8.522, 4.393, 17.516], [2.183, 7.471, 14.436], [5.894, 0.836, 18.772], [9.431, 7.479, 13.497], [8.793, 5.498, 15.072], [2.897, 4.293, 12.154], [1.213, 7.659, 19.059], [8.681, 9.485, 17.303]]}, "structure_after_r2SCAN": {"cell_angstrom": [10.5, 10.5, 30.0], "elements": "Si Si O O Si O Si O Si Si O O O O O O Si O O Si O O Si O O O O O Si O O O O Si O O Si Si O O Si O Si Si O O Si Si O O O O O O Si O O O O O O O Si O O Si O Si Si O O Si O O O Hf Hf O Hf Hf O Hf Hf O O O O O O Hf O O O O O O O O O Hf Hf O O O Hf Hf O O O Hf O O O O Hf O Hf O O Hf Hf O Hf Hf Hf Hf O O O O O Hf O Hf O O O O O Hf O O O Hf O Sn Sn Sn O O Sn O O Sn Sn O O O O O O O O O O Sn O Sn", "tags": "101011110001111000100001101100000001100111100011101010011100011000010001112212221112122122111221222121121112122221211122121121211122221121211122111111111111111111111111", "positions_angstrom": [[10.253, 4.912, 11.21], [3.743, 7.962, 6.517], [7.065, 6.445, 13.295], [6.683, 7.696, 8.412], [8.648, 6.153, 13.452], [1.32, 7.907, 9.802], [3.718, 7.068, 14.423], [2.688, 5.604, 9.542], [7.82, 4.75, 7.57], [2.595, 2.684, 7.847], [5.491, 1.182, 6.684], [2.273, 2.502, 11.997], [4.387, 6.561, 12.966], [4.736, 8.252, 15.01], [6.336, 10.31, 10.812], [7.615, 5.301, 9.089], [2.109, 6.927, 8.827], [10.08, 1.79, 8.683], [6.122, 6.756, 10.851], [6.416, 6.373, 9.297], [4.412, 10.348, 8.646], [3.906, 3.559, 8.166], [4.159, 0.345, 7.109], [9.651, 8.578, 10.964], [5.845, 8.678, 12.708], [9.396, 4.462, 7.407], [4.001, 3.254, 16.25], [3.844, 0.901, 10.779], [6.806, 7.455, 6.801], [1.114, 6.364, 7.695], [6.284, 1.548, 9.18], [2.072, 2.208, 9.283], [2.573, 7.153, 5.665], [4.028, 4.717, 9.287], [5.128, 5.672, 8.634], [10.15, 3.39, 10.672], [10.209, 7.662, 9.786], [6.64, 1.864, 7.615], [7.368, 5.939, 6.545], [8.901, 2.731, 14.944], [7.503, 0.38, 11.831], [9.08, 5.098, 12.325], [9.693, 8.894, 12.529], [9.496, 8.738, 6.872], [3.752, 9.564, 6.217], [1.523, 3.654, 7.173], [2.304, 1.528, 10.739], [10.019, 1.797, 10.321], [4.339, 4.202, 10.792], [0.493, 5.216, 5.477], [3.496, 9.461, 20.03], [6.892, 3.44, 7.338], [6.663, 0.95, 13.117], [9.544, 8.254, 8.434], [1.056, 6.641, 6.103], [9.987, 6.082, 10.086], [0.504, 9.514, 13.212], [0.779, 0.858, 10.84], [3.296, 7.754, 8.082], [2.926, 1.389, 6.956], [8.011, 1.134, 7.217], [8.339, 9.751, 12.695], [4.272, 4.343, 15.11], [10.473, 7.84, 5.92], [5.292, 7.533, 6.185], [9.605, 1.288, 7.189], [10.063, 10.273, 6.807], [5.199, 0.535, 9.901], [0.107, 3.94, 6.469], [7.954, 8.522, 6.33], [10.096, 2.412, 6.081], [5.867, 7.104, 12.418], [4.046, 8.114, 17.922], [8.091, 4.37, 19.844], [2.085, 4.126, 22.431], [8.805, 0.624, 23.813], [4.915, 1.615, 16.8], [4.803, 7.63, 22.238], [3.558, 0.627, 23.822], [6.219, 2.376, 22.712], [9.827, 7.938, 16.243], [2.434, 9.46, 18.222], [1.97, 2.386, 18.687], [10.056, 4.129, 22.227], [3.5, 6.133, 19.953], [10.054, 0.628, 22.231], [4.854, 2.38, 24.189], [5.96, 9.446, 20.642], [4.804, 0.63, 22.235], [0.972, 5.877, 22.713], [2.048, 9.486, 16.316], [1.015, 0.449, 18.668], [0.787, 2.267, 20.516], [10.053, 7.628, 22.228], [2.084, 7.629, 22.433], [6.402, 7.652, 18.623], [10.102, 2.379, 24.187], [7.662, 9.378, 24.237], [7.662, 5.872, 24.242], [10.06, 0.493, 19.995], [6.219, 9.377, 22.715], [0.567, 5.83, 20.514], [9.094, 6.64, 18.624], [2.411, 2.377, 24.248], [10.219, 7.704, 20.023], [9.922, 3.884, 20.218], [1.275, 2.308, 16.738], [2.412, 9.377, 24.247], [0.572, 9.38, 20.708], [3.556, 7.627, 23.824], [7.334, 0.626, 22.421], [4.804, 4.134, 22.237], [2.084, 0.627, 22.434], [3.512, 2.326, 20.213], [0.971, 2.376, 22.716], [6.044, 2.41, 20.582], [7.168, 5.728, 18.707], [5.86, 4.099, 18.594], [10.103, 9.373, 24.187], [8.808, 7.623, 23.814], [7.244, 2.506, 18.869], [7.661, 2.374, 24.236], [4.716, 0.638, 20.101], [4.852, 7.826, 20.024], [0.97, 9.376, 22.716], [7.474, 3.97, 15.577], [7.334, 4.127, 22.422], [9.917, 10.358, 15.609], [9.148, 9.293, 19.032], [5.988, 5.943, 20.519], [7.331, 7.625, 22.429], [3.556, 4.126, 23.824], [10.103, 5.874, 24.184], [8.807, 4.124, 23.812], [3.109, 4.117, 18.587], [0.585, 4.04, 18.651], [4.854, 5.878, 24.199], [8.808, 2.068, 20.088], [2.411, 5.877, 24.244], [4.53, 4.178, 20.091], [6.719, 5.996, 16.644], [8.838, 1.057, 17.712], [4.856, 9.379, 24.193], [6.217, 5.874, 22.72], [1.223, 5.885, 16.821], [5.59, 7.631, 16.736], [10.033, 1.784, 16.187], [0.83, 8.778, 15.022], [3.109, 4.257, 14.003], [8.628, 1.24, 11.002], [9.784, 5.954, 16.79], [6.736, 2.53, 16.753], [3.488, 0.857, 18.099], [1.918, 5.737, 18.708], [6.062, 9.884, 14.235], [4.869, 0.46, 15.288], [7.012, 9.132, 16.039], [1.18, 5.249, 11.891], [5.776, 4.14, 14.556], [4.085, 5.946, 15.59], [8.561, 4.404, 17.303], [2.191, 7.469, 14.275], [5.994, 0.911, 18.519], [9.511, 7.511, 13.384], [8.9, 5.528, 14.932], [2.876, 4.328, 12.118], [1.307, 7.762, 18.804], [8.745, 9.553, 17.066]]}, "run_times": ["melt and quench of 2 cells with the learned potential PET-MAD, 64 runs (168 atoms): 2,210 to 6,397 s each on 4 vCPUs (AMD EPYC, Intel Xeon).", "r²SCAN relaxation, 126 runs (168 atoms): 108 to 1,826 s each on 16 vCPUs (AMD EPYC, Intel Xeon).", "HSE06 single point, 4 runs (168 atoms): 455 to 894 s each on 16 vCPUs (AMD EPYC, Intel Xeon)."]}